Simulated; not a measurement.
{"material": "amorphous Si₃₁Al₂₉B₂₇Zr₁₃ oxide", "family": "silicate glasses and oxynitrides", "design": {"base": "Si", "second": "Al", "second_percent": 29, "third": "B", "third_percent": 27, "fourth": "Zr", "fourth_percent": 13, "nitrogen": 0}, "nominal_atomic_percent": {"Al": 10.66, "B": 9.93, "O": 63.24, "Si": 11.4, "Zr": 4.78}, "method": "One cell of this glass, which learned potentials quenched from the melt and DFT then relaxed. One cell's values scatter about the glass's. Springs kept the hot anions from pairing. So fast a quench leaves more disorder than a real glass has, and the composition may really crystallise or unmix. VASP then calculated the cells in r²SCAN+rVV10 at one k-point, without spin. A cell counts as relaxed if no force is over 0.15 eV/Å. A learned potential proposes how the ions follow a strain or a field, and directions in which it slides are pinned. That can leave one cell's modulus a fifth too high. The moduli are Voigt's averages, an upper bound. Neighbours are counted within 1.32 times the cation's usual distance to its three nearest anions, and their means are over the cations. The mean bond length averages each kind of bond's median. The formation energy is from the elements' crystals and molecules, whose runs had their own cutoff and k-meshes, with no correction. The electrons' responses are plain r²SCAN's. The spectrum is of independent electrons on a finer mesh, with the empty bands raised by HSE06's shift. Tauc's line is fitted where α is 30,000 to 200,000 per cm, and no gap is given where it ends well below the cells' lowest transitions. The index is at 633 nm, from ε∞ in a finite field, with that spectrum's dispersion.", "check_against_measurements": {"summary": "Against measurements on dense films and bulk glasses of oxides and oxynitrides, this method's mean error, and its root-mean-square error in a change, were: density 1% low and 5% (45 cases); Young's modulus 18% low and 21% (29 cases); index 1% high and 3% (34 cases); dielectric constant κ 3% low and 37% (76 cases); Tauc gap 13% low and 23% (31 cases, and 1 with no value). Over amorphous materials of all sorts, they were 1% high and 2% for 50 bond lengths, and 1% high and 13% for 53 coordination numbers. No formation energy or thermal conductivity was compared.", "properties": {"density": {"bar": "met", "least_change_taken_as_resolved": "12%"}, "Young's modulus": {"bar": "missed, with an error in a change of 21% (23% among films), against a bar of 11% and 64% for predicting no change", "least_change_taken_as_resolved": "26%"}, "refractive index": {"bar": "missed, with an error in a change of 4.1% among films, against a bar of 3.5% and 19% for predicting no change", "least_change_taken_as_resolved": "7%"}, "dielectric constant κ": {"bar": "missed, with an error in a change of 37% (45% among films), against a bar of 15% and 90% for predicting no change", "least_change_taken_as_resolved": "57%"}, "Tauc gap": {"bar": "missed, with an error in a change of 23%, against a bar of 9% and 39% for predicting no change", "least_change_taken_as_resolved": "26%"}, "mean bond length": {"bar": "missed, with an error in a change of 2.7% among films, against a bar of 2% and 22% for predicting no change", "least_change_taken_as_resolved": "4%"}, "mean coordination number": {"bar": "missed, with an error in a change of 13% (15% among films), against a bar of 10% and 69% for predicting no change", "least_change_taken_as_resolved": "17%"}}}, "atoms_in_the_cell": {"Al": 11, "B": 9, "O": 62, "Si": 11, "Zr": 5}, "density_g_per_cm3": 3.01, "youngs_modulus_gpa": 92.895, "mean_coordination": 4.25, "mean_bond_length_angstrom": 1.736, "formation_energy_ev_per_atom": -3.021, "bulk_modulus_gpa": 78.92, "shear_modulus_gpa": 35.624, "failures": [], "structure_from_the_learned_potential": {"cubic_cell_side_angstrom": 10.619, "positions_angstrom": {"Al": [[1.423, 4.714, 0.894], [3.804, 9.327, 1.065], [8.581, 1.706, 2.913], [3.632, 10.105, 9.045], [5.853, 1.004, 7.964], [3.871, 3.838, 7.075], [3.796, 0.388, 3.543], [9.695, 7.953, 8.456], [8.531, 2.849, 8.222], [2.461, 5.055, 8.829], [8.999, 8.454, 0.847]], "B": [[7.976, 2.703, 5.329], [7.034, 10.242, 5.641], [1.654, 0.334, 10.172], [6.651, 3.445, 10.191], [2.568, 2.318, 1.77], [1.773, 7.9, 8.744], [6.893, 6.314, 5.227], [10.412, 4.213, 9.817], [10.086, 0.504, 0.802]], "O": [[5.102, 2.474, 6.886], [5.271, 6.73, 0.335], [1.987, 3.535, 2.083], [2.071, 4.052, 7.158], [9.751, 6.958, 7.079], [0.776, 9.489, 6.132], [1.968, 0.46, 8.814], [5.448, 3.243, 0.185], [1.463, 8.506, 3.172], [1.49, 3.414, 4.7], [6.945, 0.513, 6.628], [8.884, 2.079, 4.57], [10.292, 4.531, 6.168], [4.504, 10.335, 7.406], [2.965, 7.719, 1.244], [9.792, 6.505, 4.446], [2.683, 1.311, 2.633], [5.823, 7.563, 8.036], [8.421, 3.251, 2.155], [8.546, 7.759, 9.814], [4.011, 5.598, 7.59], [4.805, 9.357, 10.267], [9.17, 10.232, 0.084], [0.152, 8.03, 0.889], [3.837, 8.013, 6.262], [2.109, 6.306, 4.956], [8.906, 8.388, 2.708], [7.489, 4.437, 0.045], [6.912, 10.431, 9.152], [9.556, 4.073, 8.847], [7.158, 8.718, 1.11], [6.748, 3.124, 4.743], [4.637, 9.797, 2.528], [7.199, 6.999, 4.05], [4.579, 1.175, 9.291], [8.558, 5.928, 2.049], [2.982, 8.485, 8.698], [1.561, 6.559, 8.695], [9.26, 1.296, 8.697], [5.812, 9.515, 5.226], [9.157, 9.617, 7.992], [2.955, 5.389, 0.091], [7.997, 9.904, 4.786], [4.818, 1.428, 4.416], [8.135, 2.994, 6.617], [0.636, 8.711, 8.786], [2.553, 10.224, 0.244], [3.043, 2.232, 0.477], [4.164, 3.93, 5.199], [0.539, 0.901, 0.051], [3.678, 3.588, 8.894], [5.62, 6.345, 5.67], [1.284, 5.981, 2.163], [4.024, 5.582, 2.505], [10.095, 4.54, 0.548], [0.495, 1.956, 6.725], [7.85, 5.642, 5.909], [3.244, 9.958, 4.923], [7.216, 0.646, 2.554], [9.868, 0.886, 2.024], [1.155, 4.129, 9.787], [6.969, 2.696, 9.077]], "Si": [[4.187, 2.565, 10.03], [8.56, 4.511, 1.259], [4.401, 9.544, 6.015], [0.878, 3.446, 6.183], [5.292, 2.697, 5.23], [8.688, 6.918, 3.334], [4.838, 6.849, 7.0], [9.472, 5.88, 5.957], [1.331, 7.584, 1.852], [8.494, 10.559, 9.153], [3.934, 6.255, 1.06]], "Zr": [[6.891, 9.502, 3.042], [6.334, 8.112, 9.944], [0.325, 0.149, 7.519], [1.875, 8.26, 5.063], [2.659, 4.787, 3.87]]}}, "structure_relaxed_by_dft": {"cubic_cell_side_angstrom": 10.587, "positions_angstrom": {"Al": [[1.4, 4.704, 0.883], [3.796, 9.289, 1.07], [8.583, 1.684, 2.896], [3.64, 10.075, 9.018], [5.846, 1.02, 7.949], [3.86, 3.826, 7.052], [3.774, 0.382, 3.542], [9.674, 7.932, 8.438], [8.499, 2.843, 8.188], [2.452, 5.034, 8.8], [8.975, 8.427, 0.85]], "B": [[7.949, 2.716, 5.301], [7.039, 10.21, 5.637], [1.667, 0.337, 10.146], [6.617, 3.435, 10.162], [2.534, 2.299, 1.77], [1.773, 7.882, 8.73], [6.864, 6.301, 5.21], [10.377, 4.216, 9.759], [10.066, 0.486, 0.801]], "O": [[5.097, 2.47, 6.863], [5.266, 6.688, 0.316], [1.948, 3.517, 2.069], [2.062, 4.044, 7.132], [9.761, 6.947, 7.058], [0.751, 9.467, 6.123], [2.001, 0.466, 8.79], [5.42, 3.232, 0.2], [1.476, 8.502, 3.157], [1.482, 3.387, 4.673], [6.944, 0.515, 6.623], [8.86, 2.082, 4.552], [10.251, 4.512, 6.137], [4.498, 10.312, 7.384], [2.97, 7.678, 1.243], [9.768, 6.494, 4.431], [2.655, 1.299, 2.64], [5.82, 7.551, 7.993], [8.449, 3.207, 2.097], [8.529, 7.721, 9.79], [3.989, 5.586, 7.579], [4.796, 9.321, 10.243], [9.13, 10.195, 0.088], [0.157, 8.007, 0.878], [3.82, 7.989, 6.242], [2.094, 6.286, 4.944], [8.894, 8.377, 2.699], [7.455, 4.432, 0.04], [6.876, 10.392, 9.134], [9.51, 4.078, 8.798], [7.13, 8.677, 1.117], [6.723, 3.147, 4.704], [4.619, 9.755, 2.539], [7.172, 6.988, 4.032], [4.576, 1.165, 9.275], [8.523, 5.906, 2.051], [2.984, 8.459, 8.665], [1.545, 6.541, 8.686], [9.217, 1.3, 8.684], [5.805, 9.482, 5.215], [9.115, 9.581, 7.97], [2.937, 5.362, 0.086], [7.997, 9.86, 4.775], [4.81, 1.415, 4.407], [8.081, 3.006, 6.594], [0.639, 8.707, 8.777], [2.536, 10.175, 0.268], [3.016, 2.208, 0.477], [4.14, 3.921, 5.183], [0.527, 0.89, 0.021], [3.667, 3.572, 8.864], [5.586, 6.318, 5.642], [1.277, 5.963, 2.167], [4.033, 5.54, 2.496], [10.064, 4.576, 0.522], [0.484, 1.957, 6.719], [7.826, 5.654, 5.911], [3.223, 9.938, 4.92], [7.197, 0.654, 2.543], [9.87, 0.842, 2.036], [1.149, 4.096, 9.741], [6.935, 2.678, 9.046]], "Si": [[4.161, 2.55, 10.005], [8.539, 4.502, 1.244], [4.392, 9.518, 5.995], [0.874, 3.435, 6.159], [5.275, 2.698, 5.204], [8.663, 6.909, 3.321], [4.816, 6.829, 6.976], [9.449, 5.871, 5.943], [1.337, 7.566, 1.847], [8.456, 10.526, 9.132], [3.931, 6.217, 1.05]], "Zr": [[6.861, 9.477, 3.042], [6.328, 8.08, 9.91], [0.325, 0.153, 7.521], [1.85, 8.244, 5.057], [2.636, 4.774, 3.843]]}}, "run_times": ["melt and quench on the learned potential PET-MAD-S 1.6 (with VASP's single points, to correct its pressure), 6 runs (98 to 100 atoms): 4,169 to 6,624 s each on 4 vCPUs (AMD EPYC, Intel Xeon).", "r²SCAN+rVV10 relaxation in VASP, 6 runs (98 to 100 atoms): 233 to 608 s each on 16 vCPUs (AMD EPYC, Intel Xeon).", "r²SCAN response to a field in VASP, 4 runs (98 atoms): 1,088 to 1,870 s each on 16 vCPUs (AMD EPYC).", "r²SCAN+rVV10 force constants in VASP, 4 runs (98 atoms): 635 to 759 s each on 16 vCPUs (AMD EPYC, Intel Xeon).", "r²SCAN+rVV10 elastic constants in VASP, 6 runs (98 to 100 atoms): 600 to 1,541 s each on 16 vCPUs (AMD EPYC, Intel Xeon).", "HSE06 levels in VASP, 4 runs (98 atoms): 129 to 199 s each on 16 vCPUs (AMD EPYC, Intel Xeon).", "r²SCAN optical spectrum in VASP, 4 runs (98 atoms): 564 to 701 s each on 16 vCPUs (AMD EPYC).", "r²SCAN response to a field in VASP (again, by damped steps, as the Born charges had missed their sum rule), 3 runs (98 atoms): 1,494 to 2,718 s each on 16 vCPUs (AMD EPYC, Intel Xeon)."]}